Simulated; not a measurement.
{"series": "A molecule breaks one of a surface atom's bonds (the etchant: F₂; the proton's relay: none; the surface: Si(100)-(2×1), with one F on each dimer atom; the site: 1; the atom's end groups: F; the atom's bonds to the solid: 3; the kind of bond: one to the solid)", "what_changes": "the atom's replaced neighbours, and where an atom has unlike bonds the one that breaks", "about": "These values are gathered from the members' own records, and the series may have further members that aren't given here. A pair of members is compared in the methods that have both. The methods disagree on it if two put it in opposite orders, each by more than any stated margin, and it's otherwise too close to tell if one is within that margin. Signs are counted likewise. A percentage is null where the mean size is within the margin. Agreement between methods doesn't show that they're right.", "quantities": [{"quantity": "the reaction energy, in eV", "methods_and_checks": ["Plane-wave PAW DFT on slabs in VASP 6.6.1, with no zero-point terms. A learned potential proposed the structures, r²SCAN+rVV10 converged them, and any other method is a single point on those. Where 17 saddles from the same search were set against experiments, mostly for small molecules on silicon and metals, r²SCAN+rVV10's energy from the gas was off by 0.38 eV on average (70% of their mean size), and too low in 16. Against seven measured activation energies of eliminations from silanes, halodisilanes and germanes in the gas, r²SCAN+rVV10 with zero-point terms was off by 0.18 eV on average (8%), and missed our mark on the changes between like reactions (0.28 eV off, or about 100% of their mean size). On those molecules ωB97M-V (7%) and CCSD(T) (5%) met our marks. The highest step of one atom's removal didn't predict the measured activation energies of eight whole etches of Si and SiO₂, and missed our mark. Three of those, all by halogens or their atoms, had a stage for which no path to a stable product was found, and the other five were off by 0.8 eV on average (about 80%). These checks, and any counts of repeated searches, are from calculations in our DFT code, another code. The quickest 26 of 28 steps that were searched afresh in both codes had the same sort of outcome, though in one a search found only a part of the path. Their r²SCAN+rVV10 barriers and other energies differed by a mean 0.018 eV (under 2%), and by at most 0.05 eV but for two reaction energies (0.13 and 0.28 eV), whose searches probably found different products. The other 2 weren't compared. RPBE has no dispersion term, so can put a state that dispersion binds, as it does a large adsorbed molecule, far too high. The methods' agreement is therefore also counted without it."], "members": [{"member": "1 Ge, bond to *Ge (a back bond)", "note": "Its own record lists a doubt. A search for the etchant's first reaction there has a record of its own.", "r²SCAN+rVV10": -6.52, "HSE06-D3(BJ)": -6.19, "rev-vdW-DF2": -6.14, "RPBE": -5.47}, {"member": "1 Ge, bond to *Si (a back bond)", "note": "Its own record lists a doubt. A search for the etchant's first reaction there has a record of its own.", "r²SCAN+rVV10": -7.25, "HSE06-D3(BJ)": -6.91, "rev-vdW-DF2": -6.82, "RPBE": -6.17}, {"member": "2 Ge, bond to *Ge (a back bond)", "note": "Its own record lists a doubt. A search for the etchant's first reaction there has a record of its own.", "r²SCAN+rVV10": -6.56, "HSE06-D3(BJ)": -6.23, "rev-vdW-DF2": -6.18, "RPBE": -5.51}, {"member": "3 Ge, bond to *Ge (a back bond)", "note": "Its own record lists a doubt. A search for the etchant's first reaction there has a record of its own.", "r²SCAN+rVV10": -6.6, "HSE06-D3(BJ)": -6.26, "rev-vdW-DF2": -6.22, "RPBE": -5.56}], "agreement": {"margin": 0.03, "all methods but RPBE": {"on_each_member's_sign": {"agree": 4, "disagree": 0}, "on_each_pair's_order": {"agree": 5, "disagree": 0, "too_close_to_tell": 1}}, "all methods": {"on_each_member's_sign": {"agree": 4, "disagree": 0}, "on_each_pair's_order": {"agree": 5, "disagree": 0, "too_close_to_tell": 1}}, "HSE06-D3(BJ) against r²SCAN+rVV10": {"on_each_member's_sign": {"agree": 4, "disagree": 0}, "on_each_pair's_order": {"agree": 5, "disagree": 0, "too_close_to_tell": 1}, "mean_difference": 0.335, "mean_absolute_difference_as_percent_of_the_mean_size": 5.0, "mean_absolute_difference_in_changes_between_members_as_percent_of_their_mean_size": 1.8}, "rev-vdW-DF2 against r²SCAN+rVV10": {"on_each_member's_sign": {"agree": 4, "disagree": 0}, "on_each_pair's_order": {"agree": 6, "disagree": 0}, "mean_difference": 0.392, "mean_absolute_difference_as_percent_of_the_mean_size": 5.8, "mean_absolute_difference_in_changes_between_members_as_percent_of_their_mean_size": 6.7}, "RPBE against r²SCAN+rVV10": {"on_each_member's_sign": {"agree": 4, "disagree": 0}, "on_each_pair's_order": {"agree": 6, "disagree": 0}, "mean_difference": 1.05, "mean_absolute_difference_as_percent_of_the_mean_size": 15.7, "mean_absolute_difference_in_changes_between_members_as_percent_of_their_mean_size": 5.4}}}]}